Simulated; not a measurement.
{"formula": "Sb3SeI4Cl3", "space_group": "P3m1", "property": "Bader charges", "method": {"name": "r²SCAN+rVV10, with Bader's analysis of the density", "program": "our DFT code", "known_error": "In our tests on over 100 crystals, our DFT code's and VASP's mean charges of an element differed by 0.01 e in the median, and by about 0.3 e at most, in perchlorates, where our DFT code's match a calculation with all the electrons."}, "notes": ["A Bader charge is not an oxidation state: in a salt it's usually smaller, and in an alloy it also counts how the atoms share the space.", "Our own script averages the atoms' charges, and gives any maximum of the density on a bond between two like atoms of a non-metal or metalloid to those atoms.", "The values leave out spin–orbit coupling.", "The remaining notes are on the crystal's structure and ground state.", "The gap of a halide in r²SCAN+rVV10 is typically 25 to 35% too narrow, by our tests.", "With spin–orbit coupling a gap in r²SCAN+rVV10 is usually too narrow, so it needn't be nearer the real one than the gap without."], "structure": {"cell": {"a": 8.276, "c": 6.651}, "sites": [["Sb", "3d", 0.1574, 0.8426, 0], ["Se", "1a", 0, 0, 0.2402], ["I", "1b", "1/3", "2/3", 0.7081], ["I", "3d", 0.5075, 0.4925, 0.2541], ["Cl", "3d", 0.8496, 0.1504, 0.7676]], "relaxed_in": "r²SCAN+rVV10", "starting_structure": "a calculated one from the Open Quantum Materials Database"}, "values": {"mean_charges_e": {"Sb": 1.25, "Se": -0.6, "I": -0.35, "Cl": -0.58}, "mean_basin_volumes_Å3": {"Sb": 21.7, "Se": 35.8, "I": 45.9, "Cl": 34.1}}, "ground_state": {"method": "r²SCAN+rVV10", "program": "our DFT code", "energy_above_hull_meV_per_atom": 60, "magnetic_order": "none"}, "run_times": {"this_property": ["Our DFT code, r²SCAN+rVV10 single point with Bader charges (11 atoms, 150 k-points): 83 s on 4 vCPUs (Intel Xeon)."]}}